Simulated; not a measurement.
{"formula": "ScPd2Pb", "space_group": "Fm-3m", "property": "phonon-limited electrical resistivity", "method": {"name": "An attempt at harmonic phonons and their coupling to the electrons by linear response in PBEsol, with spin–orbit coupling", "program": "dft", "known_error": "In our tests on 16 heavy metals it gave 0.6 to 1.3 times the measured resistivities, and typically 0.85 times."}, "notes": ["The second relaxation has no spin–orbit coupling.", "It's in PBEsol since we don't run r²SCAN's linear response with spin–orbit coupling."], "structure": {"cell": {"a": 6.638}, "sites": [["Sc", "4a", 0, 0, 0], ["Pd", "8c", 0.25, 0.25, 0.25], ["Pb", "4b", 0.5, 0.5, 0.5]], "relaxed_in": "r²SCAN", "starting_structure": "a calculated one from the Materials Cloud three-dimensional crystals database, as copied in the data set Massive Atomic Diversity"}, "values": {"resistivity_300K_microohm_cm": null}, "ground_state": {"method": "r²SCAN", "program": "dft", "energy_above_hull_meV_per_atom": 9, "magnetic_order": "none"}, "notes_on_the_results": {"notes": ["No value is given. In PBEsol it has an imaginary harmonic phonon, of 3.3i meV at q = (0.67, 0.67, 0) in the reciprocal axes of the cell that is given. The crystal may distort, or be held by its atoms' own motion, or the functional may be wrong. A mode this small can also come from too few k-points. In that phonon, Pd has 71% of the atoms' mean square displacement and Pb 21%. Of the mean square motion between Pd and its nearest neighbours (Sc and Pb), 5% is along the bonds and the rest across them. For the linear response, the crystal was first relaxed again in PBEsol, where its volume is 2.3% smaller."]}, "run_times": {"this_property": ["PBEsol single point (4 atoms, 5×5×5 k-mesh): 4 s on 4 vCPUs (Intel Xeon).", "PBEsol relaxation, 2 runs (4 atoms, 4 steps): 6 s (8×8×8 k-mesh) and 10 s (14×14×14 k-mesh) on 4 vCPUs (Intel Xeon).", "PBEsol+SOC DFPT electron–phonon coupling with its ground state, Boltzmann resistivity and Eliashberg equations, stopped early after an imaginary phonon (4 atoms, 9×9×9 k-mesh, 3×3×3 q-mesh): 85 s on 60 vCPUs (AMD EPYC).", "Together these used 86 vCPU-minutes."]}}